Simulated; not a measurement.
{"material": "amorphous Ti₀.₆Ga₀.₄O₁.₈ on GaN", "family": "amorphous insulators on GaN and silicon carbide", "design": {"channel": "GaN", "host": "Ti", "guest": "Ga", "share": 0.4, "nitrogen": 0}, "what": "one periodic stack of amorphous Ti₀.₆Ga₀.₄O₁.₈ and GaN(0001), with two interfaces", "formula": "Ga136Ti24H18N120O81", "method": "Quenched from the melt with the learned potential PET-MAD, and partly relaxed in r²SCAN with the channel's inner planes held. The barriers use this stack's line-up, HSE06 edges for the channel, and dielectric-dependent PBE0 edges for the vibrating glass. The channel is two mirrored halves, whose backs are capped with hydrogen and face each other across a gap.", "check_against_measurements": {"summary": "Barriers for holes were compared with 18 photoemission values from three groups, mostly of simple oxides on GaN. A change of insulator within one group's values was 0.63 eV off, against 1.03 eV for predicting no change, but among the metal oxides alone it was hardly better than predicting no change. Barriers for electrons failed the same check (1.6 eV off, no better than no change), and oxynitrides, the interface's own dipole and the other properties are unchecked.", "properties": {"barrier for holes": {"bar": "missed, with an error in a change of 0.63 eV, where 0.5 was allowed and predicting no change gives 1.03", "least_change_taken_as_resolved": "0.65 eV"}}, "failed": {"barrier for electrons": "an error in a change of 1.63 eV, against a bar of 0.50 and 1.60 for predicting no change"}}, "caveats": ["The hybrid's gaps of these glasses can miss those of real films by about 2 eV either way. Silica's is 9.9 eV against a measured 8.9 (Afanas'ev and Stesmans, 2000), and MgO's barriers on GaN are 2.3 eV for holes and 0.1 for electrons, against a measured 1.2 and 2.8 (Supardan and colleagues, 2019)."], "caution": "Some of these results are doubtful; see the notes after them.", "against_photoemission": "This very pair wasn't compared. In the check's TiO₂ on GaN, the insulator's conduction edge over the channel's valence edge is 0.53 eV above one group's measured value, and the barrier for holes is 0.34 eV above one group's measured value. This design may miss by another amount.", "quench_ps": 13.8, "barriers_ev": {"electrons": 1.056, "holes": 0.947}, "r2scan_gap_at_one_k_point_ev": 2.413, "largest_force_left_ev_angstrom": 0.097, "structure_from_learned_potential": {"lattice_angstrom": [[9.567, 5.524, 0.0], [-9.567, 5.524, 0.0], [0.0, 0.0, 45.775]], "sites_fractional": [["Ga", 0.9997, 0.4983, 0.6125], ["Ga", 0.164, 0.8324, 0.612], ["Ga", 0.9935, 0.9974, 0.6129], ["Ga", 0.1657, 0.3314, 0.6135], ["Ga", 0.3286, 0.6667, 0.6123], ["Ga", 0.3327, 0.1702, 0.6128], ["Ga", 0.4984, 0.5017, 0.6105], ["Ga", 0.662, 0.833, 0.6119], ["Ga", 0.4927, 0.0005, 0.6153], ["Ga", 0.6639, 0.3337, 0.6125], ["Ga", 0.8332, 0.6685, 0.6121], ["Ga", 0.8335, 0.1686, 0.613], ["N", 0.1637, 0.6663, 0.5982], ["N", 0.3292, 0.0019, 0.5989], ["N", 0.1622, 0.1634, 0.5992], ["N", 0.3299, 0.4993, 0.5986], ["N", 0.4963, 0.8358, 0.5992], ["N", 0.4984, 0.335, 0.5976], ["N", 0.6661, 0.6687, 0.5983], ["N", 0.8285, 0.9993, 0.5988], ["N", 0.6637, 0.1653, 0.6003], ["N", 0.8329, 0.4999, 0.5994], ["N", 0.9996, 0.8355, 0.5981], ["N", 0.9995, 0.3322, 0.5984], ["Ga", 0.1663, 0.6666, 0.5559], ["Ga", 0.333, 0.0003, 0.5565], ["Ga", 0.166, 0.1661, 0.5565], ["Ga", 0.3323, 0.4997, 0.5561], ["Ga", 0.4995, 0.8343, 0.5566], ["Ga", 0.4998, 0.3332, 0.5557], ["Ga", 0.667, 0.6673, 0.5558], ["Ga", 0.833, 0.0001, 0.5562], ["Ga", 0.666, 0.1658, 0.557], ["Ga", 0.8335, 0.4999, 0.5565], ["Ga", 0.0005, 0.8341, 0.556], ["Ga", 0.0001, 0.333, 0.5562], ["N", 0.0, 0.5, 0.5422], ["N", 0.1667, 0.8333, 0.5422], ["N", 0.0, 0.0, 0.5422], ["N", 0.1667, 0.3333, 0.5422], ["N", 0.3333, 0.6667, 0.5422], ["N", 0.3333, 0.1667, 0.5422], ["N", 0.5, 0.5, 0.5422], ["N", 0.6667, 0.8333, 0.5422], ["N", 0.5, 0.0, 0.5422], ["N", 0.6667, 0.3333, 0.5422], ["N", 0.8333, 0.6667, 0.5422], ["N", 0.8333, 0.1667, 0.5422], ["Ga", 0.0, 0.5, 0.4995], ["Ga", 0.1667, 0.8333, 0.4995], ["Ga", 0.0, 0.0, 0.4995], ["Ga", 0.1667, 0.3333, 0.4995], ["Ga", 0.3333, 0.6667, 0.4995], ["Ga", 0.3333, 0.1667, 0.4995], ["Ga", 0.5, 0.5, 0.4995], ["Ga", 0.6667, 0.8333, 0.4995], ["Ga", 0.5, 0.0, 0.4995], ["Ga", 0.6667, 0.3333, 0.4995], ["Ga", 0.8333, 0.6667, 0.4995], ["Ga", 0.8333, 0.1667, 0.4995], ["N", 0.1667, 0.6667, 0.4855], ["N", 0.3333, 1.0, 0.4855], ["N", 0.1667, 0.1667, 0.4855], ["N", 0.3333, 0.5, 0.4855], ["N", 0.5, 0.8333, 0.4855], ["N", 0.5, 0.3333, 0.4855], ["N", 0.6667, 0.6667, 0.4855], ["N", 0.8333, 1.0, 0.4855], ["N", 0.6667, 0.1667, 0.4855], ["N", 0.8333, 0.5, 0.4855], ["N", 0.0, 0.8333, 0.4855], ["N", 1.0, 0.3333, 0.4855], ["Ga", 0.1667, 0.6667, 0.4427], ["Ga", 0.3333, 1.0, 0.4427], ["Ga", 0.1667, 0.1667, 0.4427], ["Ga", 0.3333, 0.5, 0.4427], ["Ga", 0.5, 0.8333, 0.4427], ["Ga", 0.5, 0.3333, 0.4427], ["Ga", 0.6667, 0.6667, 0.4427], ["Ga", 0.8333, 1.0, 0.4427], ["Ga", 0.6667, 0.1667, 0.4427], ["Ga", 0.8333, 0.5, 0.4427], ["Ga", 0.0, 0.8333, 0.4427], ["Ga", 1.0, 0.3333, 0.4427], ["N", 0.0, 0.5, 0.4287], ["N", 0.1667, 0.8333, 0.4287], ["N", 0.0, 0.0, 0.4287], ["N", 0.1667, 0.3333, 0.4287], ["N", 0.3333, 0.6667, 0.4287], ["N", 0.3333, 0.1667, 0.4287], ["N", 0.5, 0.5, 0.4287], ["N", 0.6667, 0.8333, 0.4287], ["N", 0.5, 0.0, 0.4287], ["N", 0.6667, 0.3333, 0.4287], ["N", 0.8333, 0.6667, 0.4287], ["N", 0.8333, 0.1667, 0.4287], ["Ga", 0.0, 0.5, 0.386], ["Ga", 0.1667, 0.8333, 0.386], ["Ga", 0.0, 0.0, 0.386], ["Ga", 0.1667, 0.3333, 0.386], ["Ga", 0.3333, 0.6667, 0.386], ["Ga", 0.3333, 0.1667, 0.386], ["Ga", 0.5, 0.5, 0.386], ["Ga", 0.6667, 0.8333, 0.386], ["Ga", 0.5, 0.0, 0.386], ["Ga", 0.6667, 0.3333, 0.386], ["Ga", 0.8333, 0.6667, 0.386], ["Ga", 0.8333, 0.1667, 0.386], ["N", 0.1667, 0.6667, 0.372], ["N", 0.3333, 1.0, 0.372], ["N", 0.1667, 0.1667, 0.372], ["N", 0.3333, 0.5, 0.372], ["N", 0.5, 0.8333, 0.372], ["N", 0.5, 0.3333, 0.372], ["N", 0.6667, 0.6667, 0.372], ["N", 0.8333, 1.0, 0.372], ["N", 0.6667, 0.1667, 0.372], ["N", 0.8333, 0.5, 0.372], ["N", 0.0, 0.8333, 0.372], ["N", 1.0, 0.3333, 0.372], ["H", 0.3333, 1.0, 0.3497], ["H", 0.1667, 0.1667, 0.3497], ["H", 0.3333, 0.5, 0.3497], ["H", 0.5, 0.8333, 0.3497], ["H", 0.6667, 0.6667, 0.3497], ["H", 0.6667, 0.1667, 0.3497], ["H", 0.8333, 0.5, 0.3497], ["H", 0.0, 0.8333, 0.3497], ["H", 1.0, 0.3333, 0.3497], ["Ga", 0.9977, 0.496, 0.9981], ["Ga", 0.1624, 0.8319, 0.0001], ["Ga", 0.9979, 0.9964, 0.0002], ["Ga", 0.1649, 0.3338, 0.9995], ["Ga", 0.3344, 0.6638, 0.9987], ["Ga", 0.3346, 0.1658, 0.0009], ["Ga", 0.4962, 0.4946, 0.0002], ["Ga", 0.6692, 0.8324, 0.0013], ["Ga", 0.4958, 0.9912, 0.999], ["Ga", 0.6658, 0.334, 0.9999], ["Ga", 0.8319, 0.6614, 0.0013], ["Ga", 0.8362, 0.1645, 0.0007], ["N", 0.166, 0.6647, 0.0119], ["N", 0.3328, 0.9969, 0.0139], ["N", 0.166, 0.1655, 0.0127], ["N", 0.3321, 0.4984, 0.0143], ["N", 0.4998, 0.8299, 0.014], ["N", 0.4993, 0.3308, 0.0149], ["N", 0.664, 0.6622, 0.0135], ["N", 0.8338, 0.9983, 0.0152], ["N", 0.6639, 0.1625, 0.0115], ["N", 0.8336, 0.4957, 0.0145], ["N", 0.9974, 0.8308, 0.0148], ["N", 0.999, 0.333, 0.0143], ["Ga", 0.1665, 0.6659, 0.0557], ["Ga", 0.3335, 0.9995, 0.0566], ["Ga", 0.1665, 0.1668, 0.0562], ["Ga", 0.3333, 0.5, 0.0565], ["Ga", 0.4996, 0.8327, 0.0566], ["Ga", 0.5002, 0.3333, 0.057], ["Ga", 0.6662, 0.6658, 0.0566], ["Ga", 0.8337, 1.0, 0.0572], ["Ga", 0.6662, 0.166, 0.0558], ["Ga", 0.834, 0.4993, 0.0567], ["Ga", 0.9999, 0.8332, 0.057], ["Ga", 0.0002, 0.3339, 0.0566], ["N", 0.0, 0.5, 0.0707], ["N", 0.1667, 0.8333, 0.0707], ["N", 0.0, 0.0, 0.0707], ["N", 0.1667, 0.3333, 0.0707], ["N", 0.3333, 0.6667, 0.0707], ["N", 0.3333, 0.1667, 0.0707], ["N", 0.5, 0.5, 0.0707], ["N", 0.6667, 0.8333, 0.0707], ["N", 0.5, 0.0, 0.0707], ["N", 0.6667, 0.3333, 0.0707], ["N", 0.8333, 0.6667, 0.0707], ["N", 0.8333, 0.1667, 0.0707], ["Ga", 0.0, 0.5, 0.1135], ["Ga", 0.1667, 0.8333, 0.1135], ["Ga", 0.0, 0.0, 0.1135], ["Ga", 0.1667, 0.3333, 0.1135], ["Ga", 0.3333, 0.6667, 0.1135], ["Ga", 0.3333, 0.1667, 0.1135], ["Ga", 0.5, 0.5, 0.1135], ["Ga", 0.6667, 0.8333, 0.1135], ["Ga", 0.5, 0.0, 0.1135], ["Ga", 0.6667, 0.3333, 0.1135], ["Ga", 0.8333, 0.6667, 0.1135], ["Ga", 0.8333, 0.1667, 0.1135], ["N", 0.1667, 0.6667, 0.1275], ["N", 0.3333, 1.0, 0.1275], ["N", 0.1667, 0.1667, 0.1275], ["N", 0.3333, 0.5, 0.1275], ["N", 0.5, 0.8333, 0.1275], ["N", 0.5, 0.3333, 0.1275], ["N", 0.6667, 0.6667, 0.1275], ["N", 0.8333, 1.0, 0.1275], ["N", 0.6667, 0.1667, 0.1275], ["N", 0.8333, 0.5, 0.1275], ["N", 0.0, 0.8333, 0.1275], ["N", 1.0, 0.3333, 0.1275], ["Ga", 0.1667, 0.6667, 0.1702], ["Ga", 0.3333, 1.0, 0.1702], ["Ga", 0.1667, 0.1667, 0.1702], ["Ga", 0.3333, 0.5, 0.1702], ["Ga", 0.5, 0.8333, 0.1702], ["Ga", 0.5, 0.3333, 0.1702], ["Ga", 0.6667, 0.6667, 0.1702], ["Ga", 0.8333, 1.0, 0.1702], ["Ga", 0.6667, 0.1667, 0.1702], ["Ga", 0.8333, 0.5, 0.1702], ["Ga", 0.0, 0.8333, 0.1702], ["Ga", 1.0, 0.3333, 0.1702], ["N", 0.0, 0.5, 0.1842], ["N", 0.1667, 0.8333, 0.1842], ["N", 0.0, 0.0, 0.1842], ["N", 0.1667, 0.3333, 0.1842], ["N", 0.3333, 0.6667, 0.1842], ["N", 0.3333, 0.1667, 0.1842], ["N", 0.5, 0.5, 0.1842], ["N", 0.6667, 0.8333, 0.1842], ["N", 0.5, 0.0, 0.1842], ["N", 0.6667, 0.3333, 0.1842], ["N", 0.8333, 0.6667, 0.1842], ["N", 0.8333, 0.1667, 0.1842], ["Ga", 0.0, 0.5, 0.227], ["Ga", 0.1667, 0.8333, 0.227], ["Ga", 0.0, 0.0, 0.227], ["Ga", 0.1667, 0.3333, 0.227], ["Ga", 0.3333, 0.6667, 0.227], ["Ga", 0.3333, 0.1667, 0.227], ["Ga", 0.5, 0.5, 0.227], ["Ga", 0.6667, 0.8333, 0.227], ["Ga", 0.5, 0.0, 0.227], ["Ga", 0.6667, 0.3333, 0.227], ["Ga", 0.8333, 0.6667, 0.227], ["Ga", 0.8333, 0.1667, 0.227], ["N", 0.1667, 0.6667, 0.2409], ["N", 0.3333, 1.0, 0.2409], ["N", 0.1667, 0.1667, 0.2409], ["N", 0.3333, 0.5, 0.2409], ["N", 0.5, 0.8333, 0.2409], ["N", 0.5, 0.3333, 0.2409], ["N", 0.6667, 0.6667, 0.2409], ["N", 0.8333, 1.0, 0.2409], ["N", 0.6667, 0.1667, 0.2409], ["N", 0.8333, 0.5, 0.2409], ["N", 0.0, 0.8333, 0.2409], ["N", 1.0, 0.3333, 0.2409], ["H", 0.3333, 1.0, 0.2632], ["H", 0.1667, 0.1667, 0.2632], ["H", 0.3333, 0.5, 0.2632], ["H", 0.5, 0.8333, 0.2632], ["H", 0.6667, 0.6667, 0.2632], ["H", 0.6667, 0.1667, 0.2632], ["H", 0.8333, 0.5, 0.2632], ["H", 0.0, 0.8333, 0.2632], ["H", 1.0, 0.3333, 0.2632], ["O", 0.974, 0.4741, 0.9575], ["Ga", 0.5207, 0.8075, 0.9388], ["O", 0.0372, 0.2804, 0.7591], ["O", 0.4226, 0.0972, 0.711], ["O", 0.2599, 0.6586, 0.7551], ["O", 0.8723, 0.8008, 0.7072], ["O", 0.0402, 0.1368, 0.8026], ["O", 0.6819, 0.8588, 0.961], ["O", 0.2332, 0.9476, 0.9097], ["O", 0.7138, 0.9921, 0.8092], ["O", 0.5204, 0.1871, 0.8251], ["O", 0.1627, 0.363, 0.96], ["Ti", 0.0831, 0.0849, 0.8399], ["Ti", 0.8389, 0.5088, 0.934], ["Ti", 0.5106, 0.3148, 0.7954], ["O", 0.0828, 0.8589, 0.7623], ["O", 0.4414, 0.6896, 0.8122], ["O", 0.7706, 0.4442, 0.8539], ["Ga", 0.8125, 0.9933, 0.6692], ["Ga", 0.8663, 0.8422, 0.8737], ["O", 0.3492, 0.2168, 0.6523], ["Ti", 0.1463, 0.6579, 0.6787], ["O", 0.0252, 0.4847, 0.6522], ["Ti", 0.7504, 0.8511, 0.7382], ["O", 0.8744, 0.8716, 0.9132], ["O", 0.9701, 0.9701, 0.9601], ["Ti", 0.7218, 0.291, 0.8328], ["Ti", 0.0204, 0.3365, 0.6766], ["Ga", 0.2016, 0.1953, 0.6807], ["O", 0.6826, 0.6492, 0.7423], ["Ti", 0.3282, 0.9743, 0.6828], ["O", 0.1579, 0.8677, 0.9603], ["Ga", 0.4863, 0.6733, 0.6678], ["O", 0.3284, 0.9474, 0.8482], ["O", 0.3626, 0.1629, 0.9603], ["O", 0.6433, 0.4824, 0.7018], ["O", 0.2236, 0.4674, 0.8023], ["O", 0.6603, 0.37, 0.9604], ["O", 0.7091, 0.4033, 0.8019], ["Ti", 0.8247, 0.6149, 0.7184], ["O", 0.34, 0.3184, 0.8035], ["O", 0.6374, 0.3434, 0.6517], ["O", 0.5055, 0.5209, 0.6517], ["O", 0.7142, 0.673, 0.8629], ["Ga", 0.2969, 0.5736, 0.7261], ["O", 0.4887, 0.6487, 0.9142], ["O", 0.1746, 0.4207, 0.9076], ["O", 0.6498, 0.8345, 0.6535], ["O", 0.1668, 0.0069, 0.6859], ["O", 0.1568, 0.5095, 0.6986], ["Ga", 0.567, 0.5738, 0.8897], ["Ga", 0.4032, 0.5081, 0.8211], ["O", 0.8714, 0.1606, 0.9611], ["Ga", 0.3288, 0.4922, 0.9381], ["O", 0.8518, 0.6558, 0.9617], ["O", 0.3312, 0.6689, 0.6524], ["Ga", 0.2226, 0.9821, 0.8722], ["Ti", 0.9034, 0.1798, 0.7288], ["O", 0.4613, 0.4557, 0.9606], ["O", 0.4146, 0.1356, 0.7766], ["O", 0.8577, 0.1672, 0.6533], ["Ti", 0.5155, 0.3722, 0.6707], ["Ti", 0.9897, 0.8273, 0.6747], ["O", 0.083, 0.2578, 0.857], ["Ga", 0.3771, 0.1843, 0.7387], ["O", 0.4662, 0.628, 0.7064], ["Ti", 0.2032, 0.3269, 0.7764], ["O", 0.056, 0.2077, 0.7008], ["Ga", 0.8962, 0.1623, 0.8695], ["Ga", 0.9874, 0.6868, 0.7806], ["O", 0.8874, 0.2982, 0.7054], ["Ti", 0.8391, 0.0021, 0.9373], ["Ti", 0.3355, 0.0023, 0.9417], ["O", 0.5162, 0.1608, 0.9166], ["O", 0.9496, 0.6586, 0.9139], ["Ti", 0.2604, 0.66, 0.7933], ["O", 0.8811, 0.5746, 0.7503], ["O", 0.7833, 0.9909, 0.7087], ["O", 0.4512, 0.9404, 0.9583], ["O", 0.8735, 0.701, 0.8083], ["O", 0.4515, 0.0047, 0.6539], ["O", 0.8198, 0.3277, 0.9182], ["O", 0.1491, 0.8091, 0.6527], ["Ti", 0.3576, 0.0107, 0.8115], ["O", 0.3923, 0.8776, 0.795], ["O", 0.8876, 0.0026, 0.8544], ["Ti", 0.7425, 0.565, 0.8286], ["O", 0.6521, 0.9784, 0.9174], ["O", 0.9264, 0.1576, 0.9099], ["O", 0.1025, 0.6525, 0.8029], ["O", 0.2365, 0.1606, 0.8661], ["O", 0.2833, 0.8002, 0.6987], ["O", 0.8958, 0.9643, 0.7614], ["Ti", 0.5078, 0.3408, 0.9362], ["Ti", 0.0813, 0.0076, 0.7748], ["O", 0.3597, 0.3389, 0.9126], ["O", 0.5717, 0.5148, 0.8129], ["O", 0.6023, 0.8308, 0.7566], ["O", 0.9598, 0.9751, 0.6536], ["O", 0.1801, 0.0182, 0.811], ["O", 0.8627, 0.27, 0.8167], ["O", 0.9899, 0.6601, 0.6951], ["O", 0.0405, 0.9014, 0.8582], ["O", 0.7751, 0.1363, 0.7582], ["O", 0.731, 0.1724, 0.8681], ["Ga", 0.0015, 0.3297, 0.9366], ["O", 0.519, 0.3658, 0.7542], ["Ti", 0.2463, 0.3383, 0.8823], ["Ti", 0.8597, 0.137, 0.7922], ["Ti", 0.517, 0.4964, 0.7301], ["O", 0.2047, 0.1589, 0.7532], ["O", 0.158, 0.3106, 0.6536], ["O", 0.8583, 0.7017, 0.6511], ["Ti", 0.6745, 0.157, 0.9075], ["Ga", 0.5548, 0.8576, 0.7935], ["O", 0.4027, 0.4806, 0.8625], ["Ga", 0.9806, 0.8144, 0.9395], ["O", 0.376, 0.3158, 0.7034], ["O", 0.3632, 0.661, 0.9586], ["O", 0.6408, 0.4778, 0.9119], ["O", 0.3351, 0.4532, 0.7486]]}, "structure_after_r2scan": {"lattice_angstrom": [[9.567, 5.524, 0.0], [-9.567, 5.524, 0.0], [0.0, 0.0, 45.775]], "sites_fractional": [["Ga", 0.0031, 0.4987, 0.613], ["Ga", 0.1674, 0.8328, 0.6122], ["Ga", 0.9974, 0.9979, 0.613], ["Ga", 0.1688, 0.332, 0.6137], ["Ga", 0.3322, 0.6671, 0.6125], ["Ga", 0.3363, 0.1716, 0.6131], ["Ga", 0.5017, 0.5023, 0.6107], ["Ga", 0.6655, 0.8343, 0.6121], ["Ga", 0.4962, 0.0011, 0.6151], ["Ga", 0.6673, 0.3343, 0.6125], ["Ga", 0.8365, 0.6694, 0.6126], ["Ga", 0.837, 0.1691, 0.6134], ["N", 0.167, 0.6666, 0.5985], ["N", 0.3323, 0.0028, 0.5992], ["N", 0.1654, 0.1643, 0.5994], ["N", 0.333, 0.4998, 0.5988], ["N", 0.4994, 0.8363, 0.5993], ["N", 0.5019, 0.3361, 0.5978], ["N", 0.6694, 0.6698, 0.5986], ["N", 0.8322, 0.0001, 0.599], ["N", 0.6672, 0.1659, 0.6004], ["N", 0.8365, 0.501, 0.5996], ["N", 0.0028, 0.8359, 0.5983], ["N", 0.0026, 0.3327, 0.5987], ["Ga", 0.1666, 0.6666, 0.5561], ["Ga", 0.3333, 0.0006, 0.5566], ["Ga", 0.1665, 0.1662, 0.5567], ["Ga", 0.3326, 0.4997, 0.5562], ["Ga", 0.4998, 0.8343, 0.5566], ["Ga", 0.5001, 0.3334, 0.5558], ["Ga", 0.6675, 0.6674, 0.556], ["Ga", 0.8334, 0.0002, 0.5563], ["Ga", 0.6665, 0.166, 0.5571], ["Ga", 0.834, 0.5002, 0.5566], ["Ga", 0.0008, 0.8342, 0.5561], ["Ga", 0.0005, 0.3332, 0.5564], ["N", 0.0, 0.5, 0.5422], ["N", 0.1667, 0.8333, 0.5422], ["N", 0.0, 0.0, 0.5422], ["N", 0.1667, 0.3333, 0.5422], ["N", 0.3333, 0.6667, 0.5422], ["N", 0.3333, 0.1667, 0.5422], ["N", 0.5, 0.5, 0.5422], ["N", 0.6667, 0.8333, 0.5422], ["N", 0.5, 0.0, 0.5422], ["N", 0.6667, 0.3333, 0.5422], ["N", 0.8333, 0.6667, 0.5422], ["N", 0.8333, 0.1667, 0.5422], ["Ga", 0.0, 0.5, 0.4995], ["Ga", 0.1667, 0.8333, 0.4995], ["Ga", 0.0, 0.0, 0.4995], ["Ga", 0.1667, 0.3333, 0.4995], ["Ga", 0.3333, 0.6667, 0.4995], ["Ga", 0.3333, 0.1667, 0.4995], ["Ga", 0.5, 0.5, 0.4995], ["Ga", 0.6667, 0.8333, 0.4995], ["Ga", 0.5, 0.0, 0.4995], ["Ga", 0.6667, 0.3333, 0.4995], ["Ga", 0.8333, 0.6667, 0.4995], ["Ga", 0.8333, 0.1667, 0.4995], ["N", 0.1667, 0.6667, 0.4855], ["N", 0.3333, 1.0, 0.4855], ["N", 0.1667, 0.1667, 0.4855], ["N", 0.3333, 0.5, 0.4855], ["N", 0.5, 0.8333, 0.4855], ["N", 0.5, 0.3333, 0.4855], ["N", 0.6667, 0.6667, 0.4855], ["N", 0.8333, 1.0, 0.4855], ["N", 0.6667, 0.1667, 0.4855], ["N", 0.8333, 0.5, 0.4855], ["N", 0.0, 0.8333, 0.4855], ["N", 1.0, 0.3333, 0.4855], ["Ga", 0.1667, 0.6667, 0.4427], ["Ga", 0.3333, 1.0, 0.4427], ["Ga", 0.1667, 0.1667, 0.4427], ["Ga", 0.3333, 0.5, 0.4427], ["Ga", 0.5, 0.8333, 0.4427], ["Ga", 0.5, 0.3333, 0.4427], ["Ga", 0.6667, 0.6667, 0.4427], ["Ga", 0.8333, 1.0, 0.4427], ["Ga", 0.6667, 0.1667, 0.4427], ["Ga", 0.8333, 0.5, 0.4427], ["Ga", 0.0, 0.8333, 0.4427], ["Ga", 1.0, 0.3333, 0.4427], ["N", 0.0, 0.5, 0.4287], ["N", 0.1667, 0.8333, 0.4287], ["N", 0.0, 0.0, 0.4287], ["N", 0.1667, 0.3333, 0.4287], ["N", 0.3333, 0.6667, 0.4287], ["N", 0.3333, 0.1667, 0.4287], ["N", 0.5, 0.5, 0.4287], ["N", 0.6667, 0.8333, 0.4287], ["N", 0.5, 0.0, 0.4287], ["N", 0.6667, 0.3333, 0.4287], ["N", 0.8333, 0.6667, 0.4287], ["N", 0.8333, 0.1667, 0.4287], ["Ga", 0.0, 0.5, 0.386], ["Ga", 0.1667, 0.8333, 0.386], ["Ga", 0.0, 0.0, 0.386], ["Ga", 0.1667, 0.3333, 0.386], ["Ga", 0.3333, 0.6667, 0.386], ["Ga", 0.3333, 0.1667, 0.386], ["Ga", 0.5, 0.5, 0.386], ["Ga", 0.6667, 0.8333, 0.386], ["Ga", 0.5, 0.0, 0.386], ["Ga", 0.6667, 0.3333, 0.386], ["Ga", 0.8333, 0.6667, 0.386], ["Ga", 0.8333, 0.1667, 0.386], ["N", 0.1667, 0.6667, 0.372], ["N", 0.3333, 1.0, 0.372], ["N", 0.1667, 0.1667, 0.372], ["N", 0.3333, 0.5, 0.372], ["N", 0.5, 0.8333, 0.372], ["N", 0.5, 0.3333, 0.372], ["N", 0.6667, 0.6667, 0.372], ["N", 0.8333, 1.0, 0.372], ["N", 0.6667, 0.1667, 0.372], ["N", 0.8333, 0.5, 0.372], ["N", 0.0, 0.8333, 0.372], ["N", 1.0, 0.3333, 0.372], ["H", 0.3333, 1.0, 0.3497], ["H", 0.1667, 0.1667, 0.3497], ["H", 0.3333, 0.5, 0.3497], ["H", 0.5, 0.8333, 0.3497], ["H", 0.6667, 0.6667, 0.3497], ["H", 0.6667, 0.1667, 0.3497], ["H", 0.8333, 0.5, 0.3497], ["H", 0.0, 0.8333, 0.3497], ["H", 1.0, 0.3333, 0.3497], ["Ga", 0.9973, 0.499, 0.9992], ["Ga", 0.1632, 0.8348, 0.0001], ["Ga", 0.9984, 0.9988, 0.0006], ["Ga", 0.1639, 0.3364, 0.9989], ["Ga", 0.3364, 0.6669, 0.9987], ["Ga", 0.3361, 0.1675, 0.0006], ["Ga", 0.4949, 0.4941, 0.9991], ["Ga", 0.6704, 0.8341, 0.0014], ["Ga", 0.4971, 0.9932, 0.9996], ["Ga", 0.6673, 0.3369, 0.0001], ["Ga", 0.8315, 0.6629, 0.0017], ["Ga", 0.8347, 0.1648, 0.0017], ["N", 0.1679, 0.6678, 0.012], ["N", 0.3334, 0.9986, 0.0141], ["N", 0.1674, 0.1687, 0.0124], ["N", 0.3319, 0.4996, 0.0138], ["N", 0.5013, 0.8316, 0.0142], ["N", 0.4998, 0.3329, 0.0148], ["N", 0.6625, 0.6622, 0.0133], ["N", 0.8344, 0.9995, 0.0157], ["N", 0.664, 0.1646, 0.0122], ["N", 0.8339, 0.4986, 0.0152], ["N", 0.998, 0.8327, 0.0149], ["N", 0.9989, 0.3344, 0.0146], ["Ga", 0.1669, 0.6666, 0.0557], ["Ga", 0.3335, 0.9998, 0.0566], ["Ga", 0.1669, 0.1675, 0.056], ["Ga", 0.3332, 0.5, 0.0563], ["Ga", 0.4998, 0.8329, 0.0567], ["Ga", 0.5002, 0.3337, 0.0569], ["Ga", 0.6656, 0.6655, 0.0564], ["Ga", 0.8337, 0.9999, 0.0575], ["Ga", 0.6659, 0.1665, 0.0561], ["Ga", 0.8338, 0.4996, 0.0571], ["Ga", 0.9999, 0.8334, 0.0571], ["Ga", 0.0005, 0.3341, 0.0567], ["N", 0.0, 0.5, 0.0707], ["N", 0.1667, 0.8333, 0.0707], ["N", 0.0, 0.0, 0.0707], ["N", 0.1667, 0.3333, 0.0707], ["N", 0.3333, 0.6667, 0.0707], ["N", 0.3333, 0.1667, 0.0707], ["N", 0.5, 0.5, 0.0707], ["N", 0.6667, 0.8333, 0.0707], ["N", 0.5, 0.0, 0.0707], ["N", 0.6667, 0.3333, 0.0707], ["N", 0.8333, 0.6667, 0.0707], ["N", 0.8333, 0.1667, 0.0707], ["Ga", 0.0, 0.5, 0.1135], ["Ga", 0.1667, 0.8333, 0.1135], ["Ga", 0.0, 0.0, 0.1135], ["Ga", 0.1667, 0.3333, 0.1135], ["Ga", 0.3333, 0.6667, 0.1135], ["Ga", 0.3333, 0.1667, 0.1135], ["Ga", 0.5, 0.5, 0.1135], ["Ga", 0.6667, 0.8333, 0.1135], ["Ga", 0.5, 0.0, 0.1135], ["Ga", 0.6667, 0.3333, 0.1135], ["Ga", 0.8333, 0.6667, 0.1135], ["Ga", 0.8333, 0.1667, 0.1135], ["N", 0.1667, 0.6667, 0.1275], ["N", 0.3333, 1.0, 0.1275], ["N", 0.1667, 0.1667, 0.1275], ["N", 0.3333, 0.5, 0.1275], ["N", 0.5, 0.8333, 0.1275], ["N", 0.5, 0.3333, 0.1275], ["N", 0.6667, 0.6667, 0.1275], ["N", 0.8333, 1.0, 0.1275], ["N", 0.6667, 0.1667, 0.1275], ["N", 0.8333, 0.5, 0.1275], ["N", 0.0, 0.8333, 0.1275], ["N", 1.0, 0.3333, 0.1275], ["Ga", 0.1667, 0.6667, 0.1702], ["Ga", 0.3333, 1.0, 0.1702], ["Ga", 0.1667, 0.1667, 0.1702], ["Ga", 0.3333, 0.5, 0.1702], ["Ga", 0.5, 0.8333, 0.1702], ["Ga", 0.5, 0.3333, 0.1702], ["Ga", 0.6667, 0.6667, 0.1702], ["Ga", 0.8333, 1.0, 0.1702], ["Ga", 0.6667, 0.1667, 0.1702], ["Ga", 0.8333, 0.5, 0.1702], ["Ga", 0.0, 0.8333, 0.1702], ["Ga", 1.0, 0.3333, 0.1702], ["N", 0.0, 0.5, 0.1842], ["N", 0.1667, 0.8333, 0.1842], ["N", 0.0, 0.0, 0.1842], ["N", 0.1667, 0.3333, 0.1842], ["N", 0.3333, 0.6667, 0.1842], ["N", 0.3333, 0.1667, 0.1842], ["N", 0.5, 0.5, 0.1842], ["N", 0.6667, 0.8333, 0.1842], ["N", 0.5, 0.0, 0.1842], ["N", 0.6667, 0.3333, 0.1842], ["N", 0.8333, 0.6667, 0.1842], ["N", 0.8333, 0.1667, 0.1842], ["Ga", 0.0, 0.5, 0.227], ["Ga", 0.1667, 0.8333, 0.227], ["Ga", 0.0, 0.0, 0.227], ["Ga", 0.1667, 0.3333, 0.227], ["Ga", 0.3333, 0.6667, 0.227], ["Ga", 0.3333, 0.1667, 0.227], ["Ga", 0.5, 0.5, 0.227], ["Ga", 0.6667, 0.8333, 0.227], ["Ga", 0.5, 0.0, 0.227], ["Ga", 0.6667, 0.3333, 0.227], ["Ga", 0.8333, 0.6667, 0.227], ["Ga", 0.8333, 0.1667, 0.227], ["N", 0.1667, 0.6667, 0.2409], ["N", 0.3333, 1.0, 0.2409], ["N", 0.1667, 0.1667, 0.2409], ["N", 0.3333, 0.5, 0.2409], ["N", 0.5, 0.8333, 0.2409], ["N", 0.5, 0.3333, 0.2409], ["N", 0.6667, 0.6667, 0.2409], ["N", 0.8333, 1.0, 0.2409], ["N", 0.6667, 0.1667, 0.2409], ["N", 0.8333, 0.5, 0.2409], ["N", 0.0, 0.8333, 0.2409], ["N", 1.0, 0.3333, 0.2409], ["H", 0.3333, 1.0, 0.2632], ["H", 0.1667, 0.1667, 0.2632], ["H", 0.3333, 0.5, 0.2632], ["H", 0.5, 0.8333, 0.2632], ["H", 0.6667, 0.6667, 0.2632], ["H", 0.6667, 0.1667, 0.2632], ["H", 0.8333, 0.5, 0.2632], ["H", 0.0, 0.8333, 0.2632], ["H", 1.0, 0.3333, 0.2632], ["O", 0.9708, 0.4789, 0.9592], ["Ga", 0.5317, 0.8097, 0.9382], ["O", 0.0554, 0.2811, 0.7595], ["O", 0.436, 0.0977, 0.7113], ["O", 0.275, 0.659, 0.7556], ["O", 0.8895, 0.8033, 0.708], ["O", 0.0622, 0.1403, 0.803], ["O", 0.6892, 0.862, 0.9614], ["O", 0.2611, 0.9449, 0.9082], ["O", 0.7358, 0.991, 0.8095], ["O", 0.5414, 0.1926, 0.8253], ["O", 0.1571, 0.3713, 0.9594], ["Ti", 0.1027, 0.0863, 0.8401], ["Ti", 0.8355, 0.5145, 0.934], ["Ti", 0.5352, 0.3219, 0.7955], ["O", 0.1003, 0.859, 0.7627], ["O", 0.4636, 0.6924, 0.8122], ["O", 0.7906, 0.4457, 0.8552], ["Ga", 0.821, 0.9946, 0.6695], ["Ga", 0.886, 0.848, 0.874], ["O", 0.3582, 0.2202, 0.6525], ["Ti", 0.1576, 0.6588, 0.6788], ["O", 0.0344, 0.4853, 0.6524], ["Ti", 0.7694, 0.854, 0.7384], ["O", 0.8827, 0.8796, 0.9133], ["O", 0.9751, 0.9772, 0.9606], ["Ti", 0.7415, 0.2946, 0.833], ["Ti", 0.0311, 0.338, 0.6766], ["Ga", 0.2145, 0.1971, 0.6813], ["O", 0.6978, 0.652, 0.7423], ["Ti", 0.3396, 0.9753, 0.6832], ["O", 0.1616, 0.874, 0.9602], ["Ga", 0.4949, 0.6743, 0.668], ["O", 0.3518, 0.9484, 0.8474], ["O", 0.3713, 0.1639, 0.9607], ["O", 0.6565, 0.4863, 0.7017], ["O", 0.2443, 0.4704, 0.8029], ["O", 0.6673, 0.377, 0.9612], ["O", 0.7341, 0.408, 0.8024], ["Ti", 0.8399, 0.6166, 0.7189], ["O", 0.3648, 0.3259, 0.8036], ["O", 0.6465, 0.3442, 0.6519], ["O", 0.5136, 0.5225, 0.6519], ["O", 0.737, 0.6774, 0.8636], ["Ga", 0.3081, 0.5732, 0.7263], ["O", 0.5089, 0.6563, 0.9147], ["O", 0.2227, 0.4347, 0.9053], ["O", 0.6572, 0.8369, 0.6538], ["O", 0.1781, 0.0078, 0.6859], ["O", 0.1678, 0.5109, 0.6989], ["Ga", 0.5878, 0.5839, 0.8898], ["Ga", 0.4275, 0.5125, 0.8208], ["O", 0.8644, 0.1596, 0.9622], ["Ga", 0.3343, 0.5014, 0.9386], ["O", 0.8517, 0.6621, 0.9622], ["O", 0.3386, 0.6686, 0.6527], ["Ga", 0.2459, 0.9833, 0.8712], ["Ti", 0.9184, 0.1817, 0.7293], ["O", 0.4535, 0.4495, 0.9595], ["O", 0.4407, 0.1407, 0.7766], ["O", 0.867, 0.168, 0.6536], ["Ti", 0.5265, 0.375, 0.6708], ["Ti", 0.0003, 0.8287, 0.6745], ["O", 0.104, 0.2581, 0.858], ["Ga", 0.3981, 0.1886, 0.7394], ["O", 0.4771, 0.6276, 0.7065], ["Ti", 0.2206, 0.3286, 0.777], ["O", 0.0696, 0.2107, 0.701], ["Ga", 0.9156, 0.1695, 0.8694], ["Ga", 0.0071, 0.6874, 0.7812], ["O", 0.8998, 0.2988, 0.7061], ["Ti", 0.8444, 0.0058, 0.937], ["Ti", 0.3428, 0.0015, 0.9421], ["O", 0.5326, 0.1665, 0.9177], ["O", 0.9539, 0.6672, 0.915], ["Ti", 0.2807, 0.6627, 0.7938], ["O", 0.8975, 0.5772, 0.7509], ["O", 0.8, 0.9937, 0.7092], ["O", 0.4586, 0.9438, 0.9591], ["O", 0.8978, 0.7046, 0.8096], ["O", 0.4598, 0.0043, 0.6539], ["O", 0.829, 0.3352, 0.9191], ["O", 0.1568, 0.8088, 0.6528], ["Ti", 0.3784, 0.0138, 0.8107], ["O", 0.4136, 0.8801, 0.7946], ["O", 0.9075, 0.0081, 0.8552], ["Ti", 0.7661, 0.5689, 0.83], ["O", 0.6627, 0.9813, 0.9178], ["O", 0.9338, 0.167, 0.9109], ["O", 0.1235, 0.656, 0.8039], ["O", 0.2612, 0.16, 0.8636], ["O", 0.2939, 0.8013, 0.6989], ["O", 0.9144, 0.9693, 0.7618], ["Ti", 0.5099, 0.3342, 0.9354], ["Ti", 0.0999, 0.0088, 0.7749], ["O", 0.3735, 0.3114, 0.9102], ["O", 0.5968, 0.5185, 0.8133], ["O", 0.6207, 0.8343, 0.7564], ["O", 0.9677, 0.9751, 0.6539], ["O", 0.2002, 0.0189, 0.8107], ["O", 0.8834, 0.2673, 0.8189], ["O", 0.001, 0.6598, 0.6951], ["O", 0.0606, 0.9046, 0.8593], ["O", 0.7932, 0.1407, 0.7594], ["O", 0.7475, 0.1756, 0.8687], ["Ga", 0.9838, 0.3275, 0.9406], ["O", 0.5373, 0.371, 0.7544], ["Ti", 0.2733, 0.3403, 0.881], ["Ti", 0.8802, 0.138, 0.7928], ["Ti", 0.5321, 0.5005, 0.73], ["O", 0.2255, 0.1616, 0.754], ["O", 0.167, 0.3129, 0.6539], ["O", 0.8657, 0.7017, 0.6515], ["Ti", 0.6877, 0.1609, 0.9076], ["Ga", 0.5754, 0.8606, 0.7934], ["O", 0.432, 0.4853, 0.8624], ["Ga", 0.9821, 0.8193, 0.9405], ["O", 0.3904, 0.3166, 0.7039], ["O", 0.3724, 0.6677, 0.9587], ["O", 0.6529, 0.4829, 0.9128], ["O", 0.3501, 0.455, 0.7487]]}, "definitions": "The barrier for holes is the channel's valence edge less the insulator's, and that for electrons is the insulator's conduction edge less the channel's. By our own rule, the glass's valence edge passes over one filled level for every 20 anions, which in oxides usually puts it 0.2 to 0.7 eV under the highest, and with nitrogen can put it further. Its conduction edge passes over up to as many empty levels that are spread over fewer than ten atoms.", "notes_on_the_results": {"known_limit": "Against 12 measured cases on GaN and SiC, ten of this method's conduction edges were within about 0.8 eV, as often high as low. MgO's was about 3 eV too low, and that of an oxide of Al and Ti 1.5 eV too high. So a change in the barrier for electrons between insulators was no better than predicting none. "}, "run_times": ["r²SCAN and HSE06 on the channel's crystal (4 atoms): 11 s on 16 vCPUs (Intel Xeon).", "melt, quench and vibrations of the glass with PET-MAD, 6 runs (112 atoms): 2,426 to 2,593 s each on 4 vCPUs (AMD EPYC).", "r²SCAN relaxation of the glass in the DFT code, 6 runs (112 atoms): 169 to 519 s each on 16 vCPUs (AMD EPYC).", "levels of the glass in the DFT code, once with HSE06 and twice with dielectric-dependent PBE0, 6 runs (112 atoms): 354 to 638 s each on 16 vCPUs (AMD EPYC).", "melt and quench of the insulator on the channel with PET-MAD, 10 runs (289 atoms): 743 to 1,578 s each on 16 vCPUs (AMD EPYC, Intel Xeon).", "r²SCAN relaxation of the stack in the DFT code, 10 runs (379 atoms): 341 to 715 s each on 16 vCPUs (AMD EPYC)."]}